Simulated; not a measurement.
{"formula": "NH4NaNi3(P2O7)2·2H2O", "space_group": "C2/c", "property": "orbital make-up of the electronic states", "method": {"name": "r²SCAN+U (U = 2.4 eV on Ni), with Löwdin's projections of the states", "program": "our DFT code", "known_error": "In our tests on eleven compounds of Cr to Ni, VASP's U, which acts on other orbitals than our DFT code's, gave the d states 1 to 9 points more of the valence edge, in one made the lowest empty state another band's, and moved the d states' centre up by up to 0.4 eV and the anion's p down by up to 0.6 in the five where those were compared, while another choice of orbitals often changes a share by 10 to 60% of itself."}, "notes": ["Our DFT code projects the states on free atoms' orbitals, made orthogonal by Löwdin's method, and our own script averages over energy, so counts and shares are approximate.", "A shell's centre is the mean energy of the middle 80% of its filled states, over all its element's atoms, and its marks are the means around their 10% and 90% points. Its count includes its share of the bonds, so a formally empty shell has one too.", "What a shell has below the lowest energy that is counted, as in the 2s bands of N, O and F, is left out, so its count can be short.", "Energies are from the valence-band top, and states are counted down to −12 eV. A shell may have gaps between its marks, so its centre is a mean and needn't be a level. Weight in a distant band can pull a mark far out, and the centre too.", "The U lowers the filled states of the shell that it acts on and raises the empty ones, so these figures depend on its size.", "The shares of the highest filled and the lowest empty state are means over any states that are degenerate with them. Those within 0.3 eV can differ, since a flatter band nearby can outweigh that state.", "The rest of the states lies in shells that aren't named, such as most elements' outer s, or in no orbital, as between the atoms. Most metals' empty p shells aren't projected on, so their neighbours' counts and shares take in part of that weight.", "The remaining notes are on the crystal's structure and ground state.", "In our tests on oxides of divalent Mn or Ni, the gap in r²SCAN with a U was mostly too narrow, by up to 1.8 eV.", "r²SCAN+U can choose the wrong magnetic order, or give one to a crystal that really has none."], "caution": "The crystal's structure or ground state is in some doubt; see the notes after the results.", "structure": {"cell": {"a": 19.021, "b": 7.99, "c": 9.135, "beta": 108.12}, "sites": [["Na", "4e", 0, 0.5397, 0.25], ["Ni", "4c", 0.25, 0.25, 0], ["Ni", "8f", 0.1849, 0.3882, 0.4338], ["P", "8f", 0.1007, 0.3155, 0.0888], ["P", "8f", 0.1995, 0.047, 0.2429], ["O", "8f", 0.0253, 0.304, 0.9685], ["O", "8f", 0.1004, 0.4107, 0.232], ["O", "8f", 0.1147, 0.2553, 0.5185], ["O", "8f", 0.1194, 0.1215, 0.1421], ["O", "8f", 0.1608, 0.3761, 0.0223], ["O", "8f", 0.1827, 0.1221, 0.7979], ["O", "8f", 0.2301, 0.1734, 0.3714], ["O", "8f", 0.2447, 0.0438, 0.1314], ["N", "4e", 0, 0.957, 0.25], ["H", "8f", 0.015, 0.1204, 0.8462], ["H", "8f", 0.044, 0.0293, 0.2473], ["H", "8f", 0.0645, 0.2888, 0.5137], ["H", "8f", 0.1401, 0.225, 0.6268]], "relaxed_in": "r²SCAN+U (U = 2.4 eV on Ni)", "starting_structure": "a measured one from the Crystallography Open Database"}, "values": {"filled_shells": {"Ni 3d": {"electrons_per_atom": 8.2, "centre_eV": -2.13, "lower_mark_eV": -4.9, "upper_mark_eV": -0.6}, "P 3p": {"electrons_per_atom": 1.1, "centre_eV": -5.51, "lower_mark_eV": -8.9, "upper_mark_eV": -2.4}, "O 2p": {"electrons_per_atom": 5.1, "centre_eV": -3.32, "lower_mark_eV": -7.1, "upper_mark_eV": -0.8}, "N 2p": {"electrons_per_atom": 4.2, "centre_eV": -7.92, "lower_mark_eV": -8.3, "upper_mark_eV": -6.0}, "H 1s": {"electrons_per_atom": 0.4, "centre_eV": -7.71, "lower_mark_eV": -8.2, "upper_mark_eV": -5.5}}, "shares_within_0.3_eV_of_the_valence_band_top_percent": {"O 2p": 69, "Ni 3d": 29, "the rest": 2}, "shares_within_0.3_eV_of_the_conduction_band_bottom_percent": {"Ni 3d": 86, "O 2p": 8, "P 3p": 2, "the rest": 5}, "shares_of_the_highest_filled_state_percent": {"O 2p": 71, "Ni 3d": 26, "the rest": 2}, "shares_of_the_lowest_empty_state_percent": {"Ni 3d": 87, "O 2p": 6, "P 3p": 2, "the rest": 5}}, "ground_state": {"method": "r²SCAN+U", "program": "our DFT code", "energy_above_hull_meV_per_atom": 0, "magnetic_order": "antiferromagnetic", "kind_of_order_is_decided_in_this_method": false}, "notes_on_the_results": {"notes": ["The remaining notes are on the crystal's structure and ground state.", "The magnetic order is undecided, since the lowest states are too close to rank with confidence.", "The gap depends on the order: in r²SCAN+U and on the same k-points, another state, with a net moment of 6.0 μB per formula unit, has a gap that is 0.06 eV narrower."]}, "run_times": {"this_property": ["Our DFT code, r²SCAN+U single point with density of states (66 atoms, 48 k-points, 448-point k-mesh for the density of states, spin-polarised): 13 min on 16 vCPUs (AMD EPYC)."]}}